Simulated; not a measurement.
{"formula": "BiS2", "space_group": "C2/m", "property": "lattice thermal conductivity", "of": {"temperature_K": 600}, "method": {"name": "the phonons' Boltzmann equation with three-phonon, four-phonon and isotope scattering, and wave-like tunnelling between branches, on forces from r²SCAN+rVV10", "program": "The DFT code, phono3py 4.13 and FourPhonon 1.3, with our own scripts for the force constants", "known_error": "In our tests near 300 K, some in PBEsol, crystals that were too anharmonic for this method or had imaginary modes came out at 0.3 to 4 times the measured value."}, "notes": ["An element's sites are numbered in the order in which the structure lists them.", "Wavevectors q are in the reciprocal axes of the conventional cell.", "The vibrations are calculated without spin–orbit coupling, which can shift them with such heavy atoms.", "The remaining notes are on the crystal's structure and ground state.", "A crystal with this formula and space group has been made, but this one began from another, predicted structure, and needn't have the same arrangement of atoms.", "Without spin–orbit coupling, the gap in r²SCAN+rVV10 of a compound of Pb, Bi or Po can be far wider than the real one, as it is in PbTe and Bi₂Te₃.", "With spin–orbit coupling a gap in r²SCAN+rVV10 is usually too narrow, so it needn't be nearer the real one than the gap without."], "caution": "Some of these results are doubtful; see the notes after them.", "values": {"conductivity_W_per_m_K": null}, "structure": {"cell": {"a": 14.992, "b": 4.052, "c": 5.616, "beta": 110.62}, "sites": [["Bi", "4i", 0.1539, 0, 0.0991], ["S", "4i", 0.2122, 0, 0.7136], ["S", "4i", 0.4789, 0, 0.1613]], "relaxed_in": "r²SCAN+rVV10", "starting_structure": "a calculated one from the Alexandria database"}, "ground_state": {"method": "r²SCAN+rVV10", "program": "dft", "energy_above_hull_meV_per_atom": 48, "magnetic_order": "none"}, "notes_on_the_results": {"notes": ["The conductivity isn't settled, since at 600 K the calculated widths of its phonons are on average 10.3% of their frequencies, and we trust this perturbation theory only up to 8%. The fitted force constants give no imaginary phonon.", "Much of the heat would pass by tunnelling between modes, which this method overestimates in a crystal of weakly bound layers, chains or molecules. The solution itself came to 1.17 W/(m K), as a mean over directions. That and the figures below may be far off, and count as no values. In our tests, crystals that were too anharmonic mostly came out at 0.4 to 0.9 times their measured conductivities, but CuI at 4 times. The force constants were fitted to the forces in 244 randomly displaced supercells, with Born charges found by perturbation theory with r²SCAN.", "By direction, the solution came to 0.93 W/(m K) along a, 1.92 along b and 0.74 along c, and its principal values are 0.64, 0.95 and 1.92. The lowest lies 15° from the normal to a and b. The lowest isn't settled, since much of it is tunnelling between modes, which this method overestimates across weakly bound layers or chains.", "The heat capacity is 1.53 MJ/(m³ K). In displacements as large as classical thermal motion's, the cubic forces are 29% of the harmonic ones. The strongest bonds set that figure, which says little of a loosely held atom. Over all the modes, most of which carry little heat, the phonons' widths are on average 10.3% of their frequencies. Four-phonon collisions make 23% of the scattering of those that carry the heat.", "Half of the heat is carried by phonons below 33 cm⁻¹, and nine tenths below 162, in a spectrum that reaches 465 and whose widest gap runs from 312 to 462. Half is carried by free paths of over 6.7 nm, in modes that hold 3.0% of the heat capacity. Half is carried by phonons that are faster than 1.5 km/s, and half by those that live longer than 4.7 ps. These medians follow whichever modes still carry the heat, so more scattering can raise them.", "By frequency, in steps of 25 cm⁻¹ from zero, the shares of the heat are 36, 29, 13, 4, 2, 5, 2, 2 and 2%, with 5% above 225. By branch, counted from the lowest at each wavevector, the first 6 carry 24, 23, 18, 6, 9 and 1%, and the other 12 together 19%.", "These are the 8 modes with the largest shares of the heat on this mesh of 2,210 wavevectors, each with its number of equivalent wavevectors, its frequency, speed and lifetime, and their joint share: branch 3 at q = (0, 1/17, 0), ×2, 17 cm⁻¹, 3.5 km/s, 27 ps, 1.7%; branch 3 at q = (0, 1/17, 1/13), ×4, 19 cm⁻¹, 3.1 km/s, 19 ps, 1.5%; branch 3 at q = (1/5, 0, 0), ×2, 13 cm⁻¹, 2.8 km/s, 31 ps, 1.1%; branch 3 at q = (1/5, 1/17, 0), ×4, 22 cm⁻¹, 3.4 km/s, 9.9 ps, 0.9%; branch 3 at q = (1/5, 1/17, −1/13), ×4, 22 cm⁻¹, 3.2 km/s, 9.8 ps, 0.9%; branch 3 at q = (1/5, 0, −1/13), ×2, 15 cm⁻¹, 2.7 km/s, 22 ps, 0.8%; branch 1 at q = (1/5, 1/17, 0), ×4, 7 cm⁻¹, 1.2 km/s, 58 ps, 0.7%; branch 2 at q = (1/5, 1/17, 0), ×4, 11 cm⁻¹, 1.7 km/s, 29 ps, 0.7%. The modes nearest Γ also stand for the longer waves that the mesh misses, so their shares, and those of the lowest frequencies, depend on the mesh. The four-phonon rates are sampled at random, so the lifetime and share of a mode that is scattered mostly that way can be far off.", "It would be 26% higher without four-phonon scattering, the same with one isotope of each element, and 2% lower by relaxation times, which treat every collision as resisting the flow. Tunnelling between modes gives 23% of it, or 0.27 W/(m K), which is left out of the shares of the heat above. Our own correction for the longest sound waves, which phono3py's mesh samples poorly, gives 5% of the conductivity. In grains of 100 nm, whose walls scatter every phonon, it is 1.05 W/(m K), or 90% as much. Of the heat in those grains, tunnelling aside, half is carried below 37 cm⁻¹ and nine tenths below 178, and the lowest three branches carry 61%. Tunnelling isn't calculated again for the mean values without four-phonon scattering, with one isotope of each element and in grains, but is held at 0.27 W/(m K).", "By the fitted force constants, the lowest optical mode at Γ is 48 cm⁻¹, moving the atoms mostly along b, with 94% of its kinetic energy on Bi; and the lowest mode of the waves that double the cell, at q = (1, 0, 1/2), is 18 cm⁻¹, with 74% of its kinetic energy on Bi and 26% on S (19% on S2). Under 40 cm⁻¹ the fit can be off by tens of cm⁻¹, and can hide a weak instability.", "At 600 K its phonons are strongly damped. Heat then also shifts their frequencies, which is left out, and can change the value by a third or more.", "A separate calculation of its harmonic spectrum, by frozen waves, found no imaginary mode at its own wavevectors.", "The remaining notes are on the crystal's structure and ground state.", "Another structure of this formula, one from the Materials Project in space group C2/m too but with its atoms arranged differently, lies 36 meV per atom below the crystal."]}, "run_times": {"this_property": ["Drawing of randomly displaced supercells: 1 s on 4 vCPUs (AMD EPYC).", "r²SCAN+rVV10 single point, 104 runs: from 4 s (30 atoms, 9 k-points) to 18 s (30 atoms, 24 k-points) on 16 vCPUs (AMD EPYC), summing to 16 min.", "r²SCAN+rVV10 single point, 144 runs: from 7 s (18 atoms, 12 k-points) to 24 s (24 atoms, 12 k-points) on 4 vCPUs (AMD EPYC), summing to 35 min.", "r²SCAN DFPT permittivity and Born charges with their ground state (6 atoms, 96 k-points, 324-point k-mesh for the density and further k-points of its own for the field's response): 25 s on 16 vCPUs (AMD EPYC).", "phono3py and FourPhonon, phonon Boltzmann transport with three-phonon scattering and randomly sampled four-phonon processes, after a fit of force constants to given forces (6 atoms, 2,210 three-phonon q-points): 5.4 min on 16 vCPUs (Intel Xeon).", "Together these used 8.1 vCPU-hours."]}}